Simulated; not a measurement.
{"formula": "Ca2InMoO6", "space_group": "P2_1/c", "property": "Bader charges", "method": {"name": "r²SCAN+U (U = 2.7 eV on Mo), with Bader's analysis of the density", "program": "our DFT code", "known_error": "In our tests on over 100 crystals, our DFT code's and VASP's mean charges of an element differed by 0.01 e in the median, and by about 0.3 e at most, in perchlorates, where our DFT code's match a calculation with all the electrons."}, "notes": ["A Bader charge is not an oxidation state: in a salt it's usually smaller, and in an alloy it also counts how the atoms share the space.", "Our own script averages the atoms' charges, and gives any maximum of the density on a bond between two like atoms of a non-metal or metalloid to those atoms.", "The remaining notes are on the crystal's structure and ground state.", "The gap in r²SCAN+U may be too narrow, but a U on Mo or W can also open a gap in a crystal that is really a metal.", "r²SCAN+U can choose the wrong magnetic order, or give one to a crystal that really has none.", "A U can give moments to a compound with one d electron that really has none, as it does the metal SrVO₃, and VO₂, whose ions really pair."], "structure": {"cell": {"a": 5.47, "b": 5.721, "c": 9.57, "beta": 124.32}, "sites": [["Ca", "4e", 0.2618, 0.057, 0.7499], ["In", "2a", 0, 0, 0], ["Mo", "2d", 0.5, 0, 0.5], ["O", "4e", 0.153, 0.0456, 0.2594], ["O", "4e", 0.2643, 0.6828, 0.0483], ["O", "4e", 0.3746, 0.2083, 0.0614]], "relaxed_in": "r²SCAN+U (U = 2.7 eV on Mo)", "starting_structure": "a calculated one from the Alexandria database"}, "values": {"mean_charges_e": {"Ca": 1.6, "In": 1.96, "Mo": 2.66, "O": -1.31}, "mean_basin_volumes_Å3": {"Ca": 11.6, "In": 11.4, "Mo": 9.2, "O": 13.3}}, "ground_state": {"method": "r²SCAN+U", "program": "our DFT code", "energy_above_hull_meV_per_atom": 20, "magnetic_order": "antiferromagnetic"}, "run_times": {"this_property": ["Our DFT code, r²SCAN+U single point with Bader charges (40 atoms, 80 k-points, spin-polarised): 71 s on 16 vCPUs (AMD EPYC)."]}}